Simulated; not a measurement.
{"formula": "La2TiVN5", "space_group": "Cmc2_1", "property": "relaxed structure and formation energy", "method": {"name": "r²SCAN", "program": "dft", "known_error": "On compounds other than oxides and halides in our tests, it missed measured formation enthalpies by 0.06 eV per atom and volumes by 1.6% on average. Its competing phases and elements may have used any of our builds. Put on one zero, their energies agreed within 0.13 meV per atom in nine of ten, but about one magnetic run in fifty ended in another state."}, "notes": ["A learned potential took the relaxation's first steps, and DFT finished it. No distortion of lower symmetry was looked for, except any that an order of spins or orbitals brings, so the crystal may be unstable against one.", "The hull is built from a list of measured and predicted phases of these elements, in the same method. Most of those were relaxed by a learned potential and then loosely by DFT, which in a few left the potential's cell as it was.", "In our tests the cohesive energies of 22 transition metals missed by 0.4 eV per atom on average, and a compound carries its elements' errors in proportion.", "A label such as La1 counts that element's sites, in the structure's order.", "Our list of phases has no other structure of this formula, so none was compared."], "values": {"formation_energy_eV_per_atom": -1.546, "energy_above_hull_meV_per_atom": 27, "cohesive_energy_eV_per_atom": 6.12, "band_gap_eV": 1.04, "gap_is_direct": false, "least_direct_gap_eV": 1.1, "density_g_per_cm3": 6.04, "volume_Å3_per_atom": 13.63, "magnetic_order": "none", "dimensions_of_bonding": 3, "is_polar": true, "nearest_neighbours_Å": {"V–N": 1.74, "Ti–N": 1.84, "La–N": 2.5}, "neighbours": {"La1": "8 N at 2.50 to 2.87 Å, 2 V at 3.31 Å, 4 La (2 at 3.32, 1 at 3.74 and 1 at 3.87 Å) and 2 Ti at 3.34 Å", "La2": "9 N (7 at 2.52 to 2.77 and 2 at 3.23 to 3.40 Å), 3 Ti (1 at 3.20 and 2 at 3.52 Å), 4 La (2 at 3.32, 1 at 3.74 and 1 at 3.87 Å) and 2 V at 3.42 Å", "Ti": "6 N (1 at 1.84 and 5 at 2.08 to 2.42 Å), 2 V at 2.89 Å, 5 La (1 at 3.20, 2 at 3.34 and 2 at 3.52 Å) and 2 Ti at 3.32 Å [TiN₆ octahedron, uneven bonds, angles 76 to 106°]", "V": "4 N (1 at 1.74, 1 at 1.79 and 2 at 1.87 Å), 2 Ti at 2.89 Å, 4 La (2 at 3.31 and 2 at 3.42 Å) and 2 V at 3.32 Å", "N1": "2 V at 1.87 Å (125° apart), 1 Ti at 2.42 Å and 2 La at 2.77 and 3.23 Å", "N2": "2 Ti at 2.08 Å (106° apart) and 3 La (1 at 2.50 and 2 at 2.63 Å)", "N3": "1 V at 1.79 Å, 2 Ti at 2.28 Å and 3 La (1 at 2.77 and 2 at 2.87 Å)", "N4": "1 Ti at 1.84 Å and 4 La (2 at 2.51 and 2 at 2.59 Å)", "N5": "1 V at 1.74 Å and 4 La (2 at 2.52 and 2 at 2.66 Å)"}, "lowest_mixture_of_other_formulas": [{"formula": "La3V2N6", "space_group": "I4/mmm", "share_of_atoms": 0.407, "formation_energy_eV_per_atom": -1.533, "structure_is_from": "the Materials Project"}, {"formula": "La3TiVN6", "space_group": "I4mm", "share_of_atoms": 0.407, "formation_energy_eV_per_atom": -1.604, "structure_is_from": "our own calculations"}, {"formula": "Ti8N9", "space_group": "P-1", "share_of_atoms": 0.157, "formation_energy_eV_per_atom": -1.872, "structure_is_from": "our own calculations"}, {"formula": "N2", "space_group": "Pa-3", "share_of_atoms": 0.028, "formation_energy_eV_per_atom": -0.016, "structure_is_from": "the Materials Project"}], "energy_above_that_mixture_meV_per_atom": 27}, "structure": {"cell": {"a": 3.32, "b": 14.193, "c": 10.419}, "sites": [["La", "4a", 0, 0.1173, 0], ["La", "4a", 0, 0.1345, 0.358], ["Ti", "4a", 0, 0.21, 0.6479], ["V", "4a", 0, 0.4431, 0.2375], ["N", "4a", 0, 0.0399, 0.6583], ["N", "4a", 0, 0.2924, 0.0272], ["N", "4a", 0, 0.3231, 0.2909], ["N", "4a", 0, 0.3386, 0.6711], ["N", "4a", 0, 0.4979, 0.8839]], "relaxed_in": "r²SCAN", "before_relaxation": {"source": "a calculated one from the Alexandria database", "space_group": "Cmc2_1", "cell": {"a": 3.336, "b": 14.203, "c": 10.445}, "sites": [["La", "4a", 0, 0.1173, 0], ["La", "4a", 0, 0.1347, 0.3578], ["Ti", "4a", 0, 0.21, 0.6479], ["V", "4a", 0, 0.4434, 0.237], ["N", "4a", 0, 0.0394, 0.6572], ["N", "4a", 0, 0.2923, 0.0265], ["N", "4a", 0, 0.3221, 0.2911], ["N", "4a", 0, 0.3398, 0.6704], ["N", "4a", 0, 0.4972, 0.885]]}}, "notes_on_the_results": {"notes": ["Through its 8 N, La1 shares faces with 4 La, edges with 2 La, 3 Ti and 2 V, and corners with 4 La, 3 Ti and 2 V. Through its 9 N, La2 shares faces with 4 La and 1 Ti, edges with 2 La, 2 Ti and 2 V, and corners with 6 La, 3 Ti and 3 V. Through its 6 N, Ti shares a face with 1 La, edges with 5 La, 2 Ti and 2 V, and corners with 6 La. Through its 4 N, V shares edges with 4 La and 2 Ti, and corners with 5 La and 2 V (V–N–V 125°).", "The formation energy is relative to double hcp La, ω-Ti (lower in r²SCAN than its usual form), bcc V and N₂ molecules.", "No lower state came from starting with parallel or opposed spins.", "The band gap is indirect, from Γ to the zone-boundary point k = (0, 1, 0). The least direct gap lies at Γ. Here k is in the reciprocal axes of the conventional cell.", "At its size, the gap in r²SCAN is typically 20 to 40% too narrow, by our tests, and can be under half the real one."]}, "run_times": {"relaxation_and_ground_state": ["The learned potential PET-OMat, first guess at the structure, which DFT may not use (18 atoms): 11 s on 4 vCPUs (AMD EPYC).", "r²SCAN single point, 4 runs (18 atoms): from 11 s (24 k-points, light settings) to 48 s (180 k-points) on 4 vCPUs (AMD EPYC), summing to 2.1 min.", "r²SCAN relaxation (18 atoms, 81 k-points, 8 steps): 17 s on 16 vCPUs (AMD EPYC).", "r²SCAN single point with band energies (18 atoms, 81 k-points, bands at 70 k-points): 19 s on 16 vCPUs (AMD EPYC).", "r²SCAN single point with band energies (18 atoms, 81 k-points, bands at 8 k-points): 22 s on 4 vCPUs (AMD EPYC).", "Together these used 20 vCPU-minutes."]}}